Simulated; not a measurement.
{"property": "cleavage", "host": "In", "host_structure": "body-centred tetragonal", "plane": "(1 0 1)", "series": ["The cleavage of body-centred tetragonal In", "The cleavage of body-centred tetragonal crystals on (1 0 1)"], "definition": "The work of separation is the energy to part the crystal at a cut, per unit area, and so is the sum of the two new faces' energies. The rigid one moves the two sides apart with no atom relaxed, and the traction is its slope with the opening. The cut is the one with the lowest relaxed work that was found in the plane's own cell, and the lowest work also counts any wider cell that was searched. Griffith's toughness is the stress intensity at which a sharp mode-I crack on this plane releases the lowest work, by anisotropic elasticity in plane strain. It is given as a range over the directions of the crack's front. It leaves out lattice trapping and plastic flow, so a ductile metal's real toughness is far higher. The z axis is the plane's normal, so a slab's upper face is (1 0 1).", "method": "r²SCAN in VASP 6.6.1 (a patched build), on 6 atoms that are 16.3 Å thick, in a cell of 3.23 × 3.40 Å at 62°, with about 12.5 Å of vacuum once they're apart. The learned potential PET-MAD ranked 1 cut of the plane's own cell, and searched the lowest for other forms, in 32 relaxations from shakes and bursts of heat. It searched 2 doubled cells and the 2×2 one likewise, for reconstructions and stepped cuts, in 273 more. r²SCAN then relaxed the starts that are listed, and every value and structure here is DFT's. No atom was added or removed, and a reconstruction of a longer period would be missed. Proposed forms in which a layer peels off, or a whole dense plane of a clean face slides onto other sites, were left out, since in a metastable crystal they begin another phase. The slab's middle, with 2 of its atoms, was held as in the crystal. The rest was relaxed on 192 k-points, and the energy is on 576 k-points, with Methfessel–Paxton smearing of 0.4 eV and, where its faces differ, a dipole correction. A relaxation had that only if the slab has a gap and its two vacuum levels differ by over 1 eV. The closed cell has the same points in the plane, and its cut was opened by lengthening its third vector, with fewer points along that as it opens, which can move the curve's tail by up to 3% of the work. All values are from plane waves to 600 eV and the PAW dataset In_d_GW. Stresses were corrected for the basis's Pulay stress. The clean cells were run without spin. PBEsol, RPBE and r²SCAN+rVV10 repeated the key energies, and the traction at r²SCAN's peak, as single points on its structures, strained to their own lattices, but for r²SCAN+rVV10, which is on r²SCAN's. The other functionals had the starting moments of r²SCAN's magnetic states, and tried no others. Bader's charges are from critic2. Neighbours are listed out to 3.94 Å, or to 1.22 times the nearest one's distance if that is more, and gaps are those on the k-mesh. There is no spin–orbit coupling, zero-point motion or temperature.", "known_errors": "The main method missed its check against published measurements, most of them taken from abstracts or at second hand: Griffith's toughness was off by 64% (1.3 MPa√m) at the median of 12 measured planes of metallic crystals, and too low in 9, as plastic flow adds to the real one, and the order was right in 60% of the pairs whose measurements differ by over 30%. The plane of lowest toughness was one that is seen to cleave most readily in 36 of 47 crystals. In a sample of planes, a finer k-mesh or a thicker slab moved the work by under 1%, but by 3% where a face reconstructs deeply. Single points in a second code, our DFT code, on the same structures gave most works within 2%, and all within about 4%. With dispersion a slab still attracts its images: twice the vacuum raised such functionals' works by up to 0.013 J/m², which is 3% of a layered crystal's. A harder search of the wider cells was then added wherever a wider form competes, except in metallic elements, but such a plane may have a still lower one. The traction is that of the cut of the lowest rigid work, and on the learned potential another cut's peak is over 10% lower in 4% of planes.", "rigid_work_of_separation_J_per_m2": {"r2SCAN": 0.719, "PBEsol": 0.849, "RPBE": 0.434, "r2SCAN+rVV10": 1.036}, "relaxed_work_of_separation_J_per_m2": {"r2SCAN": 0.719, "PBEsol": 0.849, "RPBE": 0.434, "r2SCAN+rVV10": 1.036}, "agreement_on_the_lowest_work": "The methods span 0.602 J/m², or 79% of their mean size.", "peak_traction_GPa": {"r2SCAN": 4.25, "PBEsol": 5.33, "RPBE": 3.33, "r2SCAN+rVV10": 5.13}, "agreement_on_the_traction": "The methods span 2 GPa, or 44% of their mean size.", "opening_at_the_peak_r2SCAN_ang": 0.6, "Griffith_toughness_r2SCAN_MPa_sqrt_m": [0.112, 0.136], "stiffness_along_the_normal_r2SCAN_GPa": 53, "cut": {"bonds_broken_in_the_cell": "1 In–In of 3.23 Å, 2 In–In of 3.40 Å", "outermost_atoms": "1 In on both faces", "gap_between_its_atomic_planes_ang": 2.72, "bonds_broken_per_nm2": 31.1, "rigid_work_per_broken_bond_r2SCAN_eV": 0.14}, "perfect_crystal_r2SCAN": {"space_group": "I4/mmm (139)", "conventional_cell_to_which_the_indices_refer": {"a_ang": 3.227, "c_ang": 5.043}, "atoms": [{"element": "In", "neighbours_ang": "4 In at 3.227, 8 In at 3.401", "bader_charge_e": 0.0}]}, "rigid_opening_r2SCAN": {"columns": ["opening_ang", "energy_J_per_m2", "traction_GPa"], "rows": ["0 | 0.0 | -0.05", "0.15 | 0.018 | 2.31", "0.3 | 0.063 | 3.64", "0.45 | 0.123 | 4.16", "0.56 | 0.17 | 4.22", "0.6 | 0.187 | 4.25", "0.8 | 0.269 | 3.98", "1.05 | 0.362 | 3.44", "1.4 | 0.468 | 2.64", "1.9 | 0.575 | 1.8", "2.6 | 0.659 | 0.79", "3.6 | 0.704 | 0.23", "apart | 0.719 | –"]}, "starts_on_the_coarser_mesh_r2SCAN": [{"start": "the rigid cut", "work_J_per_m2": 0.72, "ended": "as the one given"}, {"start": "a shake of the best", "work_J_per_m2": 0.72}], "relaxed_slab_r2SCAN": {"work_function_eV": 3.95, "outermost_atoms_of_either_face": [{"element": "In", "depth_ang": 0.0, "moved_outwards_ang": 0.0, "moved_sideways_ang": 0.0, "neighbours_ang": "3 In at 3.227, 6 In at 3.401", "bader_charge_e": 0.04}], "structure": {"cell_ang": [[3.227, 0.0, 0.0], [1.614, 2.994, 0.0], [0.0, 0.0, 26.1]], "atoms_ang": ["In 0.000 1.739 6.250", "In 0.000 3.479 8.968", "In 0.000 5.218 11.687", "In 0.000 6.957 14.405", "In 0.000 8.697 17.123", "In 0.000 10.436 19.841"]}}, "run_times": ["r²SCAN relaxation of the crystal, in VASP (1 atoms): 994 s on 16 vCPUs (AMD EPYC).", "a search of cuts and their faces on the learned potential PET-MAD (6 atoms): 73 s on 16 vCPUs (AMD EPYC).", "r²SCAN relaxation of a slab, in VASP (6 atoms): 290 s on 16 vCPUs (AMD EPYC).", "r²SCAN relaxation of a slab, from a shake, in VASP (6 atoms): 1,130 s on 16 vCPUs (AMD EPYC).", "r²SCAN single point of the closed cell, in VASP (6 atoms): 2,514 s on 16 vCPUs (AMD EPYC).", "r²SCAN single point of a slab, in VASP, 2 runs (6 atoms): 905 to 1,030 s each on 16 vCPUs (AMD EPYC).", "r²SCAN single point of a partly opened cut, in VASP, 11 runs (6 atoms): 1,440 to 2,548 s each on 16 vCPUs (AMD EPYC, Intel Xeon).", "PBEsol relaxation of the crystal, in VASP (1 atoms): 241 s on 16 vCPUs (AMD EPYC).", "PBEsol single point of the closed cell, in VASP (6 atoms): 1,321 s on 16 vCPUs (AMD EPYC).", "PBEsol single point of a slab, in VASP, 2 runs (6 atoms): 326 to 389 s each on 16 vCPUs (AMD EPYC).", "PBEsol single point of a partly opened cut, in VASP (6 atoms): 619 s on 16 vCPUs (AMD EPYC).", "RPBE relaxation of the crystal, in VASP (1 atoms): 546 s on 16 vCPUs (AMD EPYC).", "RPBE single point of the closed cell, in VASP (6 atoms): 1,093 s on 16 vCPUs (Intel Xeon).", "RPBE single point of a slab, in VASP, 2 runs (6 atoms): 312 to 371 s each on 16 vCPUs (Intel Xeon).", "RPBE single point of a partly opened cut, in VASP (6 atoms): 896 s on 16 vCPUs (Intel Xeon).", "r²SCAN+rVV10 single point of the closed cell, in VASP (6 atoms): 1,637 s on 16 vCPUs (AMD EPYC).", "r²SCAN+rVV10 single point of a slab, in VASP, 2 runs (6 atoms): 750 to 791 s each on 16 vCPUs (AMD EPYC, Intel Xeon).", "r²SCAN+rVV10 single point of a partly opened cut, in VASP (6 atoms): 2,147 s on 16 vCPUs (AMD EPYC).", "a search of faces in a wider cell on the learned potential PET-MAD, 3 runs (12 to 24 atoms): 71 to 250 s each on 16 vCPUs (AMD EPYC).", "r²SCAN phonons and stiffness of the unstrained crystal, in VASP (32 atoms): 9,486 s on 32 vCPUs (AMD EPYC)."]}